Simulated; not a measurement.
{"formula": "KCu2(SO4)2(OH)·H2O", "space_group": "Cm", "property": "magnetic ground state among collinear orders", "method": {"name": "r²SCAN", "program": "dft", "known_error": "On insulators without a U in our tests, it told rightly whether a magnet has a net moment or is an antiferromagnet in 124 of 135, missed measured ordered moments by 0.4 μB on average, and gave an order to 9 of 22 that really have none. Its competing phases and elements may have used any of our builds. Put on one zero, their energies agreed within 0.13 meV per atom in nine of ten, but about one magnetic run in fifty ended in another state."}, "notes": ["The moments are spins alone, and a site's is that within a sphere whose radius is about 0.4 of its atom's shortest bond.", "A label such as O7 counts that element's sites, in the structure's order."], "caution": "Some of these results are doubtful; see the notes after them.", "values": {"magnetic_order": "antiferromagnetic", "kind_of_order_is_decided_in_this_method": true, "net_moment_μB_per_formula_unit": 0.0, "site_moments_μB": {"Cu": [0.7, -0.7], "O7": [0.05, -0.05], "O8": [0.05, -0.05]}, "list_of_orders": [{"order": "the ground state's order (spins opposed in all of the Cu–Cu pairs at 3.07 Å, all at 3.18 Å, all at 4.52 Å and all at 6.82 Å)", "energy_meV_per_magnetic_atom": -1.6}, {"order": "spins opposed in all of the Cu–Cu pairs at 3.07 Å, all at 3.18 Å, all at 4.52 Å and none at 6.82 Å", "energy_meV_per_magnetic_atom": -1.4}, {"order": "spins opposed in none of the Cu–Cu pairs at 3.07 Å, all at 3.18 Å, half at 4.52 Å and half at 6.82 Å", "energy_meV_per_magnetic_atom": -0.9}, {"order": "spins opposed in all of the Cu–Cu pairs at 3.07 Å, all at 3.18 Å, none at 4.52 Å and all at 6.82 Å", "energy_meV_per_magnetic_atom": -0.3}, {"order": "parallel spins", "energy_meV_per_magnetic_atom": 0}]}, "structure": {"cell": {"a": 9.03, "b": 6.246, "c": 7.694, "beta": 118.49}, "sites": [["K", "2a", 0.0015, 0, 0.0002], ["Cu", "4b", 0.2485, 0.2454, 0.5024], ["H", "2a", 0.2051, 0, 0.716], ["H", "2a", 0.7909, 0, 0.2766], ["H", "2a", 0.9727, 0, 0.4835], ["S", "2a", 0.4213, 0, 0.2118], ["S", "2a", 0.5801, 0, 0.7886], ["O", "2a", 0.1554, 0, 0.5721], ["O", "2a", 0.3191, 0, 0.3152], ["O", "2a", 0.3143, 0, -0.0014], ["O", "2a", 0.687, 0, 1.0023], ["O", "2a", 0.6836, 0, 0.6866], ["O", "2a", 0.8404, 0, 0.4214], ["O", "4b", 0.0305, 0.3039, 0.2705], ["O", "4b", 0.4709, 0.196, 0.7291]], "relaxed_in": "r²SCAN", "starting_structure": "a calculated one from the Materials Project"}, "ground_state": {"method": "r²SCAN", "program": "dft", "energy_above_hull_meV_per_atom": 0}, "notes_on_the_results": {"notes": ["By their coarse meshes of k-points, the list's energies can be several meV off.", "Spins are opposed in all of the Cu–Cu pairs at 3.07 Å and in all at 3.18 Å. The spins form alternating (110) layers, 2.5 Å apart.", "This is the lowest state found from 11 collinear starts. The list's distances and energies, per Cu, are from rougher runs with fewer k-points, on the structure relaxed from parallel spins. With the full k-points, and relaxed only where that promised a gain, this state lies 1.6 meV per Cu below parallel spins. Relaxing this order promised next to no gain, so its structure is the one to which the parallel start relaxed. The list leaves out further states, from −0.2 up.", "Without a U, the gap in r²SCAN of a compound with moments on an open d shell can be several times too narrow."]}}